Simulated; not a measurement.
{"formula": "Pb2(HF2)(PF6)F2", "space_group": "P-1", "property": "large polarons", "method": {"name": "r²SCAN+rVV10, by Fröhlich's model and Feynman's solution of it, from the band masses, the Born charges and the vibrations at Γ, with the response to a field in r²SCAN", "program": "dft", "known_error": "In our tests on six simple semiconductors and halides, the electrons' coupling lay within 20% of the value that follows from measurements in five (listed by Devreese, arXiv:cond-mat/0004497) and was half of it in CuCl (whose measured phonon we took from memory), and holes, edges of d or f bands and compounds of Pb, Bi or Po weren't tested."}, "notes": ["Spin–orbit coupling is left out. Where an edge is made of the levels of Pb, other than s levels, it can change that carrier's mass severalfold, and the other values change with the mass.", "Masses are in electron masses, at the polar phonons' energy from each band edge, and α is the Fröhlich coupling. The model leaves out short-range forces, which can trap a carrier whatever its α.", "Here k is in the reciprocal vectors of the cell that is given.", "The remaining notes are on the crystal's structure and ground state.", "Without spin–orbit coupling, the gap in r²SCAN+rVV10 of a halide of Tl or Pb is typically about 10% too narrow.", "With spin–orbit coupling a gap in r²SCAN+rVV10 is usually too narrow, so it needn't be nearer the real one than the gap without."], "caution": "Some of these results are doubtful; see the notes after them.", "structure": {"cell": {"a": 4.527, "b": 4.704, "c": 8.717, "alpha": 86.41, "beta": 76.56, "gamma": 81.91}, "sites": [["Pb", "2i", 0.3289, 0.5304, 0.3093], ["P", "1a", 0, 0, 0], ["H", "1f", 0.5, 0, 0.5], ["F", "2i", 0.073, 0.1007, 0.1599], ["F", "2i", 0.1565, 0.2634, 0.9011], ["F", "2i", 0.2126, 0.5209, 0.5842], ["F", "2i", 0.3253, 0.797, 0.963], ["F", "2i", 0.392, 0.0253, 0.3936]], "relaxed_in": "r²SCAN+rVV10", "starting_structure": "a calculated one from the Materials Project"}, "values": {"electron_frohlich_coupling": null, "electron_polaron_binding_meV": null, "electron_polaron_mass_m_e": null, "hole_frohlich_coupling": 11.7, "hole_polaron_binding_meV": null, "hole_polaron_mass_m_e": null, "mean_longitudinal_polar_phonon_meV": 41}, "ground_state": {"method": "r²SCAN+rVV10", "program": "dft", "energy_above_hull_meV_per_atom": 0, "magnetic_order": "none"}, "notes_on_the_results": {"notes": ["ε∞ is 2.57 and ε₀ is 12.9, and 1/ε∞ − 1/ε₀, as a mean over directions, is 0.310. The longitudinal polar modes that screen most lie between 12 and 137 meV. One mean stands for them only roughly.", "Electrons, at the zone-boundary point k = (0, 0.5, 0): the conductivity mass is 1.1, and α uses ⟨√m⟩² = 1.2. Summed over the polar modes, α is 6.65, and with a mean phonon of 41 meV the length √(ħ/2mω) is 8.9 Å. The polaron is bound by 316 meV, and its mass is 24. With the band's anisotropy, the coupling is taken to add to the polaron's mass as α = 7.54 would in a round band. By direction and band, the masses run from about 0.59 to 2.2 or more, so one mass stands for them only roughly. The polaron's binding and mass are unsure, since so strongly coupled a carrier may well trap itself and hop, which a large polaron's model doesn't describe. None of these numbers for the electrons counts as a value, since in r²SCAN+rVV10 another valley at a point near k = (0.42, −0.09, 0.21), or a flat stretch of the band, lies within 0.05 eV of their edge, and the model leaves that out.", "Holes, at the zone-boundary point k = (0, 0.5, 0): the conductivity mass is 3.2, and α uses ⟨√m⟩² = 3.6. Summed over the polar modes, α is 11.68, and with a mean phonon of 42 meV the length √(ħ/2mω) is 5.0 Å. The polaron is bound by 725 meV, and its mass is 1500. With the band's anisotropy, the coupling is taken to add to the polaron's mass as α = 13.36 would in a round band. By direction and band, the masses run from about 2.0 to 10 or more, so one mass stands for them only roughly. The polaron's binding and mass count as no value, since so strongly coupled a carrier may well trap itself and hop, which a large polaron's model doesn't describe. Another valley at a point near k = (0.47, 0.52, 0.28), 0.10 eV further from the gap, is left out."]}, "run_times": {"this_property": ["r²SCAN+rVV10 finite-difference Γ-point phonons with their ground state (14 atoms, 60 k-points): 1.8 min on 16 vCPUs (AMD EPYC).", "r²SCAN DFPT permittivity and Born charges with their ground state (14 atoms, 60 k-points, further k-points of its own for the field's response): 15 s on 16 vCPUs (AMD EPYC).", "r²SCAN+rVV10 single point with band energies, 3 runs (14 atoms, 60 k-points): from 6 s to 7 s (both of those: bands at 30 k-points) on 16 vCPUs (AMD EPYC), summing to 20 s.", "r²SCAN+rVV10 single point with band energies, 3 runs (14 atoms, 60 k-points): from 10 s (bands at 15 k-points) to 11 s (bands at 8 k-points) on 4 vCPUs (AMD EPYC), summing to 31 s.", "Together these used 41 vCPU-minutes."]}}